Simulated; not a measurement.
{"formula": "Ca3YIn2", "space_group": "Pmc2_1", "property": "optical response and colour of a metal", "method": {"name": "r²SCAN", "program": "dft", "known_error": "In our tests on 21 metals, its reflectance near 633 nm missed the measured one by 4 percentage points in the median, but by 19 to 28 in copper, TiN and AuAl₂, and in an earlier test by 38 in VN."}, "notes": ["The spectrum is that of independent particles, without local fields or spin–orbit coupling. The free electrons' damping isn't calculated, but taken as 0.1 eV. The transitions between bands are smeared by 0.1 eV, and their lifetimes, which would smooth peaks and dips, are left out.", "A reflectance is a flat surface's at normal incidence, and the colour is that of its mirror reflection in daylight. They and ε are means over polarisations. The film is free-standing and has that mean ε, and the sunlight is AM1.5G. The sphere is far smaller than the wavelength, and a value for a range is a mean over photon energy.", "The lowest plasmon is taken as the first energy at which ε₁ rises through zero with an ε₂ under 2, or under 5 if that zero is sharp. The strongest peak of energy loss can lie far higher. Over 8 eV ε₁ often grazes zero, so the plasmon can be many eV wide, and another zero could have counted. Its energy hasn't been tested against measurement."], "structure": {"cell": {"a": 5.274, "b": 9.789, "c": 7.181}, "sites": [["Ca", "2a", 0, 0.052, 0], ["Ca", "2a", 0, 0.3148, 0.3566], ["Ca", "2b", 0.5, 0.1802, 0.7082], ["Y", "2b", 0.5, 0.4522, 0.0608], ["In", "2a", 0, 0.367, 0.8085], ["In", "2b", 0.5, 0.1498, 0.2495]], "relaxed_in": "r²SCAN", "starting_structure": "a calculated one from the Alexandria database"}, "values": {"unscreened_plasma_energy_of_free_electrons_eV": 1.81, "least_unscreened_plasma_energy_over_polarisations_eV": 1.37, "polarisation_of_plasmon_and_onset": "along a", "lowest_plasmon_eV": 11.12, "interband_onset_eV": null, "reflectance_percent": {"450 nm": 51, "550 nm": 55, "633 nm": 55, "650 nm": 54}, "permittivity_at_633_nm": {"ε1": -3.3, "ε2": 17}, "interband_ε2": {"0.5 eV": 38, "0.75 eV": 34, "1 eV": 29, "1.25 eV": 34, "1.5 eV": 25, "2 eV": 16, "3 eV": 6.8, "5 eV": 4.3}, "plasmonic_quality_−ε1/ε2_at_633_nm": 0.2, "colour_CIELAB": {"L*": 79, "a*": -1, "b*": 5, "C*": 5}, "sunlight_absorbed_by_an_opaque_piece_percent": 44, "daylight_through_a_10_nm_film_percent": 32, "width_of_hyperbolic_range_eV": 0.0, "absorption_of_a_small_sphere_in_water_um2_per_um3": {"400 to 700 nm": 25, "700 to 1350 nm": 5.7}, "mean_interband_ε2_from_800_to_2500_nm": 32}, "ground_state": {"method": "r²SCAN", "program": "dft", "energy_above_hull_meV_per_atom": 23, "magnetic_order": "none"}, "notes_on_the_results": {"notes": ["The free electrons' plasma energy is 1.81 eV (2.3 along a, 1.4 along b and 1.6 along c). The plasmon is given for light polarised along a, where the crystal conducts best. That polarisation's ε₁ first rises through zero at 0.54 eV, but with an ε₂ of 32 that is too damped to count as a plasmon. The lowest zero that is sharp, or has little loss, is the plasmon at 11.12 eV.", "For light polarised along a, the ε₂ of the transitions between bands is already over 1 at 0.3 eV, the lowest energy that is looked at, so no onset is given. A clear window, in which it stays under 1 just above the plasmon, is looked for only where the plasmon lies under 5 eV.", "At 633 nm, by axis, ε is 1.9 + 14i along a, −8.0 + 16i along b and −3.8 + 21i along c. Depending on the polarisation, it reflects 45% along a, 62% along b and 58% along c, a contrast of 16 points by the unrounded values.", "The absorption of a small sphere of it in water has no strong, clear peak between 0.5 and 5 eV, but rises to 96 μm² per μm³ by 5 eV. The sphere's plasmon needs ε₁ near −3.5 and a small ε₂.", "From 1.54 eV to 2.16 eV, ε₁ is negative for one polarisation and positive for another, and that is the widest of several such stretches. But to count as hyperbolic it has to be larger in size than ε₂ in both, and no such range is 0.05 eV wide. Within that stretch it comes nearest at 2.00 eV, where ε is 2.0 + 14i along a, −8.2 + 15i along b and −5.2 + 20i along c."]}, "run_times": {"this_property": ["r²SCAN single point with independent-particle optics (12 atoms, 144 k-points, 36-point k-mesh for the optics, 208 bands, k·p interpolation between the k-points): 2.7 min on 4 vCPUs (AMD EPYC)."]}}